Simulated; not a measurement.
{"formula": "Cu2ZrTeSeS", "space_group": "C2/m", "property": "effective masses", "method": {"name": "r²SCAN without spin–orbit coupling or phonons, as the bare bands' conductivity masses, averaged over each edge's carriers at 300 K", "program": "The DFT code and BoltzTraP2 26.3.1"}, "notes": ["A carrier's mass is the harmonic mean over directions.", "The distance to the next band is the least at one k-point, among the states within 0.1 eV of the edge.", "Spin–orbit coupling on its heavy atoms can change the masses markedly.", "Coordinates of k are in the reciprocal axes of the conventional cell.", "The remaining notes are on the crystal's structure and ground state.", "r²SCAN puts Cu's and Ag's filled d levels too high, so such a compound's gap is typically 0.6 to 1.1 eV too narrow, and can close."], "caution": "Some of these results are doubtful; see the notes after them.", "structure": {"cell": {"a": 19.97, "b": 3.934, "c": 7.288, "beta": 103.36}, "sites": [["Cu", "4i", 0.0506, 0, 0.155], ["Cu", "4i", 0.2888, 0, 0.5803], ["Zr", "4i", 0.3604, 0, 0.9678], ["Te", "4i", 0.252, 0, 0.2197], ["Se", "4i", 0.0719, 0, 0.8276], ["S", "4i", 0.4068, 0, 0.6901]], "relaxed_in": "r²SCAN", "starting_structure": "a calculated one from the Open Quantum Materials Database"}, "values": {"electron_mass_mₑ": 0.6, "electron_masses_by_direction_mₑ": {"along b": 0.28, "at 23° from [101]": 1.1, "at 28° from [10−1]": 1.8}, "electron_density_of_states_mass_mₑ": 0.79, "effective_density_of_conduction_states_at_300_K_per_cm3": 1.8e+19, "conduction_bottom_at": "zone-boundary point k = (0, 0, 0.5)", "distance_to_the_next_conduction_band_eV": 0.42, "hole_mass_mₑ": 0.27, "hole_masses_by_direction_mₑ": {"along b": 0.11, "at 5° from c": 0.57, "at 5° from the normal to the bc plane": 3.6}, "hole_density_of_states_mass_mₑ": 0.57, "effective_density_of_valence_states_at_300_K_per_cm3": 1.1e+19, "valence_top_at": "Γ", "distance_to_the_next_valence_band_eV": 0.57}, "ground_state": {"method": "r²SCAN", "program": "dft", "energy_above_hull_meV_per_atom": 44, "magnetic_order": "none"}, "notes_on_the_results": {"notes": ["The gap of these bands, 0.18 eV, is well under HSE06's with spin–orbit coupling, 0.49, so a light band's mass is probably too light."], "on_the_method": {"known_error": "These bands' gap is far from HSE06's, which our tests don't cover, and a light band's mass can then be off by a factor of two or more."}}, "run_times": {"this_property": ["r²SCAN single point with band energies, 6 runs (12 atoms, 96 k-points): from 13 s (bands at 64 k-points) to 40 s (bands at 320 k-points) on 16 vCPUs (AMD EPYC), summing to 2.5 min.", "BoltzTraP2, band interpolation and Boltzmann transport (12 atoms, 3 bands, 638 irreducible k-points): 27 s on 4 vCPUs (AMD EPYC).", "Together these used 43 vCPU-minutes."]}}